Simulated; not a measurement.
{"formula": "CaIr4As12", "space_group": "Im-3", "property": "band gap", "method": {"name": "HSE06, without phonons or spin–orbit coupling, but for the values that name the coupling", "program": "dft", "known_error": "In our tests HSE06 closed several narrow gaps, of up to 0.3 eV, and an optical one of 0.75 eV. A zero can also be false where the real crystal has a lower symmetry."}, "values": {"band_gap_eV": 0.0, "band_gap_with_spin_orbit_eV": 0.0}, "structure": {"cell": {"a": 8.6}, "sites": [["Ca", "2a", 0, 0, 0], ["Ir", "8c", 0.25, 0.25, 0.25], ["As", "24g", 0, 0.1449, 0.3452]], "relaxed_in": "r²SCAN", "starting_structure": "a calculated one from the Alexandria database"}, "ground_state": {"method": "r²SCAN", "program": "dft", "energy_above_hull_meV_per_atom": 76, "band_gap_eV": 0.0, "band_gap_with_spin_orbit_eV": 0.0, "magnetic_order": "none"}, "notes_on_the_results": {"notes": ["When HSE06 is made self-consistent with spin–orbit coupling, there is still no gap."]}, "run_times": {"this_property": ["HSE06 single point (17 atoms, 4×4×4 k-mesh): 50 s on 16 vCPUs (Intel Xeon).", "r²SCAN+SOC single point with band energies (17 atoms, 5×5×5 k-mesh, with a search for the band edges over many further k-points): 30 s on 16 vCPUs (Intel Xeon).", "HSE06+SOC single point with band energies (17 atoms, 4×4×4 k-mesh, bands at 1 k-point): 5.5 min on 32 vCPUs (Intel Xeon).", "Together these used 3.3 vCPU-hours."]}}